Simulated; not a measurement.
{"formula": "K2SnO2", "space_group": "P2_12_12_1", "property": "refractive index and optical absorption", "method": {"name": "r²SCAN by independent particles, moved to HSE06's gap, without excitons, local fields, phonons or spin–orbit coupling", "program": "dft", "known_error": "In our tests on 54 crystals with direct gaps over 1.2 eV, it missed the refractive index measured below the gap by 3% on average, while Abbe numbers were about a quarter too high, and absorption near the edge was often only half the measured."}, "notes": ["The onsets share the error of HSE06's gap. In our tests on 31 oxides and halides of Zn, Cd, Ga, In, Ge, Sn or Sb, HSE06's gap was nearly always narrower than the measured one, by 0.55 eV on average.", "The remaining notes are on the crystal's structure and ground state.", "The gap in r²SCAN is typically 20 to 30% too narrow, by our tests."], "values": {"refractive_index_at_long_wavelengths": 1.9, "electronic_permittivity": 3.6, "refractive_index_at_589_nm": 2.0, "refractive_index_at_589_nm_by_polarisation": {"along a": 1.96, "along b": 2.08, "along c": 1.96}, "birefringence_at_long_wavelengths": 0.072, "birefringence_at_589_nm": 0.117, "abbe_number": 10, "onset_of_direct_absorption_at_1_per_μm_eV": 3.17, "onset_above_band_gap_eV": 0.0, "onset_of_direct_absorption_at_10_per_μm_eV": 3.44, "direct_absorption_at_589_nm_per_μm": 0, "efficiency_of_an_ideal_solar_cell_0.5_μm_thick_by_direct_absorption_percent": 2.9}, "structure": {"cell": {"a": 5.574, "b": 7.226, "c": 10.799}, "sites": [["K", "4a", -0.0007, 0.1367, 0.2372], ["K", "4a", 0.0068, 0.1129, 0.9176], ["Sn", "4a", 0.0092, 0.608, 0.94], ["O", "4a", 0.0132, 0.4091, 0.0694], ["O", "4a", 0.1308, 0.3159, 0.4487]], "relaxed_in": "r²SCAN", "starting_structure": "a calculated one from the Materials Cloud three-dimensional crystals database, as copied in the data set Massive Atomic Diversity"}, "ground_state": {"method": "r²SCAN", "program": "dft", "energy_above_hull_meV_per_atom": 0, "magnetic_order": "none"}, "notes_on_the_results": {"notes": ["Every transition is moved up by 0.50 eV, which makes the least direct gap 3.17 eV, as in HSE06. That is also its band gap.", "The transition across r²SCAN's least direct gap, at Γ, is allowed: its Kane energy 2|p|²/m is 1.62 eV, as a mean over polarisations (0.00 along a, 4.9 along b and 0.00 along c).", "Some polarisation reaches 1 per μm at 3.17 eV, and at 3.42 eV all of them do, a spread of 0.24 eV. By axis, it is first reached at 3.38 eV along a, 3.17 eV along b and 3.42 eV along c.", "Up to 10 eV, the mean ε₂, smoothed, has peaks of 4.2 at 4.1 eV, 3.0 at 5.3 eV and 3.3 at 6.7 eV.", "Sunlight (AM1.5G) offers 1.1 mA/cm² above the band gap of 3.17 eV, of which a film 500 nm thick on a mirror, with no reflection at its front, absorbs 1.1. With only the radiative loss of a perfect absorber with that gap, a film's efficiency would be 2.9%."]}, "run_times": {"this_property": ["HSE06 single point with band energies (20 atoms, 24 k-points, bands at 3 k-points): 39 s on 16 vCPUs (AMD EPYC).", "r²SCAN single point with independent-particle optics, 2 runs (20 atoms, 36 k-points): 31 s (1 k-point for the optics, 38 empty bands) and 8.6 min (82 empty bands) on 4 vCPUs (AMD EPYC).", "Together these used 47 vCPU-minutes."]}}